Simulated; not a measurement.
{"formula": "TiNbPd2", "space_group": "Pmmm", "property": "plasma frequency and Fermi velocity", "method": {"name": "r²SCAN", "program": "The DFT code and BoltzTraP2 26.3.1", "known_error": "In our tests on 28 metals, its plasma frequencies missed the measured ones by 13% in the median and were mostly too high, most of all in the magnets Fe and FeSn, at 1.7 and 2.6 times the measured."}, "notes": ["BoltzTraP2 interpolated the bands from 672 irreducible k-points. The sums over the Fermi surface are at 300 K, without spin–orbit coupling. The plasma frequency is Drude's, unscreened. All electrons are taken to have one mean free path λ, which isn't calculated. Correlations that make electrons heavier are left out.", "These are the figures of the magnetic order that is given, and can change much with that order.", "The remaining notes are on the crystal's structure and ground state.", "r²SCAN can give a metal moments that are too large, or that the real one lacks, and can choose the wrong order."], "structure": {"cell": {"a": 2.805, "b": 4.009, "c": 5.602}, "sites": [["Ti", "1a", 0, 0, 0], ["Nb", "1c", 0, 0, 0.5], ["Pd", "2t", 0.5, 0.5, 0.2466]], "relaxed_in": "r²SCAN", "starting_structure": "a calculated one from the Alexandria database"}, "values": {"plasma_frequency_eV": 4.89, "rms_fermi_velocity_1e5_m_per_s": 4.47, "resistivity_times_mean_free_path_1e-16_ohm_m2": 9.83, "lowest_plasma_frequency_eV": 3.54, "highest_plasma_frequency_eV": 5.67, "resistivity_times_mean_free_path_along_best_axis_1e-16_ohm_m2": 7.34, "resistivity_times_mean_free_path_along_worst_axis_1e-16_ohm_m2": 17.7}, "ground_state": {"method": "r²SCAN", "program": "dft", "energy_above_hull_meV_per_atom": 80, "magnetic_order": "antiferromagnetic"}, "notes_on_the_results": {"notes": ["The plasma frequency is 5.67 eV along b, 5.21 along a and 3.54 along c, with a root mean square of 4.89. On their own k-mesh, these sums have 0.72 states per eV and atom at the Fermi level.", "The resistivity times λ is 7.34 × 10⁻¹⁶ Ω m² along b, 8.90 along a and 17.7 along c, with a harmonic mean of 9.83."]}, "run_times": {"this_property": ["r²SCAN single point with band energies, 6 runs (8 atoms, 648 k-points, spin-polarised): from 14 s (bands at 336 k-points) to 39 s (bands at 320 k-points) on 16 vCPUs, summing to 2.6 min.", "BoltzTraP2, band interpolation and Boltzmann transport, 3 runs (8 atoms, 18 bands): from 7 s (106 irreducible k-points) to 12 s (672 irreducible k-points) on 4 vCPUs (Intel Xeon), summing to 28 s.", "Together these used 44 vCPU-minutes."]}}